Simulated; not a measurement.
{"material": "Rh on O-terminated diamond(111)", "family": "contacts to diamond", "design": {"semiconductor": "diamond", "face": "(111)", "contact": "Rh", "termination": "O"}, "name": "Rh on O-terminated diamond(111)", "semiconductor": "diamond", "semiconductor_face": "(111)", "contact": "Rh", "contact_structure": "fcc", "contact_space_group": "Fm-3m", "spin": "none, so any magnetic order is left out", "terminating_element": "O", "segregated_element": null, "method": "Periodic cells of alternating semiconductor and contact, each with two interfaces and its own orientation of the contact, which takes the strain. The learned potential PET-MAD chose each cell's endings and arrangement. Our DFT code then relaxed all but the semiconductor's middle in r²SCAN (PAW, 480 eV). A barrier joins r²SCAN's Fermi level to the bulk's HSE06 band edges through the electrostatic potential in that middle, with spin–orbit coupling in the valence edge. It and the interface energy are means of the cell's two interfaces. The interface energy is against the bulk semiconductor and the strained contact, whose strain energy is the learned potential's, at the chemical potentials given, which are in the middle of any range that is left free, and against the pure element for any added atoms. That with no reservoir has each cell at the potentials that favour it least, of those that the two crystals allow. A relaxation has settled once its forces are under 0.12 eV/Å and the next step promises under 0.03 eV, or once they are under 0.35 eV/Å and two steps have gained under 0.03 eV.", "check_against_measurements": {"summary": "This method failed its comparison with measurements on such contacts. Against published hole barriers of 38 contacts on bare or terminated diamond, it was 0.62 eV off (root mean square), and 0.31 eV too high on average. The difference between two contacts or terminations was 0.66 eV off, which ties with the 0.67 eV of predicting none. Compounds and interface energies are unchecked. That comparison came before terminated faces were made to keep their order, and a rerun of most of those cases was no better. The calculated gap is 5.30 eV, against a measured 5.47 (as quoted by Baumann and Nemanich, Journal of Applied Physics 83, 2072, 1998). So these values are this method's, and aren't known to be a real contact's.", "properties": {}}, "notes": ["the interface energy includes the added atoms' binding, against their own gas or crystal, so it can be negative", "every interface is clean and at 0 K; the search lets the outer 3 to 4 Å of each crystal mix, which for a reactive metal can take up most or all of the contact, as that may be only 11 Å thick", "the search is short and can miss the lowest arrangement, and the barriers have no image lowering or band bending", "the k-mesh is shifted to leave out the zone's centre, so states at a band's very edge aren't sampled; a negative barrier means that the Fermi level lies in the band, and its size is rough", "VASP supplied the band edges' small steps from the k-mesh to the true extrema, and the spin–orbit shift", "each face has one terminating atom for each of its outer atoms, and the search favoured arrangements that keep that layer on it under the contact"], "electron_barrier_eV": 3.85, "hole_barrier_eV": 1.45, "hse06_band_gap_eV": 5.3, "interface_energy_J_per_m2": -0.16, "interface_energy_with_no_reservoir_J_per_m2": -0.16, "values_are": "means over the cells", "cells_without_a_result": 0, "barrier_standard_error_eV": 0.37, "barrier_standard_error_is": "from the 0.52 eV by which such a contact's cells usually scatter", "chemical_potentials_against_the_elements_eV": {"C": 0.0, "Rh": 0.0}, "cells": [{"contact_face": "(311)", "contact_strains_percent": [-2.1, -6.3], "area_angstrom2": 43.9, "formula": "C160O16Rh44", "electron_barrier_eV": 3.84, "hole_barrier_eV": 1.45, "interface_energy_J_per_m2": -0.15, "k_mesh": [6, 4, 1], "largest_force_eV_per_angstrom": 0.3, "relaxation_settled": true, "thickest_mixed_layer_angstrom": 0.0, "contact_atoms": 44, "contact_atoms_over_3.6_angstrom_from_the_semiconductors": 36, "structure_from_the_learned_potential": {"lattice_angstrom": [[5.035, 0.0, 0.0], [0.0, 8.722, 0.0], [1.254, 1.144, 36.423]], "species": ["Rh", "Rh", "Rh", "Rh", "Rh", "Rh", "Rh", "Rh", "Rh", "Rh", "Rh", "Rh", "O", "O", "O", "O", "O", "O", "O", "O", "C", "C", "C", "C", "C", "C", "C", "C", "C", "C", "C", "C", "C", "C", "C", "C", "C", "C", "C", "C", "C", "C", "C", "C", "C", "C", "C", "C", "C", "C", "C", "C", "C", "C", "C", "C", "C", "C", "C", "C", "C", "C", "C", "C", "C", "C", "C", "C", "C", "C", "C", "C", "C", "C", "C", "C", "C", "C", "C", "C", "C", "C", "C", "C", "C", "C", "C", "C", "C", "C", "C", "C", "C", "C", "C", "C", "C", "C", "C", "C", "C", "C", "C", "C", "C", "C", "C", "C", "C", "C", "C", "C", "C", "C", "C", "C", "C", "C", "C", "C", "C", "C", "C", "C", "C", "C", "C", "C", "C", "C", "C", "C", "C", "C", "C", "C", "C", "C", "C", "C", "C", "C", "C", "C", "C", "C", "C", "C", "C", "C", "C", "C", "C", "C", "C", "C", "C", "C", "C", "C", "C", "C", "C", "C", "C", "C", "C", "C", "C", "C", "C", "C", "C", "C", "C", "C", "C", "C", "C", "C", "O", "O", "O", "O", "O", "O", "O", "O", "Rh", "Rh", "Rh", "Rh", "Rh", "Rh", "Rh", "Rh", "Rh", "Rh", "Rh", "Rh", "Rh", "Rh", "Rh", "Rh", "Rh", "Rh", "Rh", "Rh", "Rh", "Rh", "Rh", "Rh", "Rh", "Rh", "Rh", "Rh", "Rh", "Rh", "Rh", "Rh"], "cartesian_positions_angstrom": [[2.512, 3.597, -15.718], [-0.005, 3.597, -15.718], [1.255, 8.03, -15.546], [3.772, 8.029, -15.545], [1.254, 5.579, -14.643], [3.772, 5.579, -14.642], [2.514, 1.348, -14.5], [-0.004, 1.347, -14.5], [3.77, 3.4, -13.251], [2.514, 7.398, -13.252], [-0.003, 7.398, -13.253], [1.252, 3.405, -13.247], [-0.006, 4.404, -11.95], [2.512, 4.401, -11.95], [3.776, 6.474, -11.936], [1.254, 6.474, -11.935], [2.519, 0.092, -11.907], [-0.002, 0.089, -11.907], [3.775, 2.049, -11.876], [1.259, 2.05, -11.877], [2.517, 4.341, -10.546], [-0.002, 4.341, -10.545], [3.778, 6.548, -10.535], [1.256, 6.549, -10.534], [2.518, 8.722, -10.535], [-0.0, 8.721, -10.535], [3.776, 2.173, -10.518], [1.257, 2.173, -10.518], [3.775, 5.08, -10.027], [1.258, 5.08, -10.028], [2.517, 7.268, -10.023], [-0.002, 7.27, -10.019], [2.517, 2.902, -10.006], [-0.002, 2.903, -10.004], [3.776, 0.722, -9.992], [1.258, 0.722, -9.99], [3.776, 5.085, -8.476], [1.259, 5.084, -8.478], [-0.001, 2.905, -8.467], [2.516, 2.906, -8.468], [2.517, 7.27, -8.476], [-0.0, 7.267, -8.474], [3.776, 0.724, -8.465], [1.258, 0.724, -8.463], [0.0, 5.812, -7.962], [2.517, 5.814, -7.966], [3.776, 3.631, -7.955], [1.257, 3.633, -7.956], [3.777, 7.991, -7.955], [-0.002, 1.45, -7.951], [2.518, 1.451, -7.952], [1.257, 7.991, -7.951], [2.518, 5.812, -6.422], [0.0, 5.811, -6.419], [3.776, 3.631, -6.416], [1.258, 3.631, -6.417], [3.775, 7.993, -6.416], [2.516, 1.454, -6.416], [5.034, 1.452, -6.416], [1.26, 7.994, -6.412], [1.259, 6.539, -5.904], [3.776, 6.539, -5.904], [3.776, 2.176, -5.903], [2.519, 0.0, -5.899], [1.257, 2.176, -5.901], [-0.001, -0.002, -5.901], [-0.001, 4.357, -5.905], [2.518, 4.358, -5.906], [1.258, 6.538, -4.362], [2.517, 0.0, -4.36], [3.776, 2.18, -4.364], [3.776, 6.537, -4.363], [1.259, 2.181, -4.363], [5.035, -0.002, -4.361], [0.0, 4.36, -4.365], [2.518, 4.361, -4.366], [3.777, 5.085, -3.85], [1.258, 5.085, -3.85], [-0.002, 7.266, -3.851], [3.776, 0.727, -3.849], [2.518, 7.267, -3.852], [1.258, 0.728, -3.85], [-0.001, 2.905, -3.851], [2.518, 2.907, -3.85], [3.777, 5.088, -2.313], [1.259, 5.088, -2.313], [0.0, 7.268, -2.313], [3.777, 0.727, -2.313], [2.518, 7.268, -2.313], [1.259, 0.727, -2.313], [0.0, 2.907, -2.313], [2.518, 2.907, -2.313], [0.0, 5.814, -1.799], [2.518, 5.814, -1.799], [1.259, 7.995, -1.799], [0.0, 1.454, -1.799], [3.777, 7.995, -1.799], [2.518, 1.454, -1.799], [1.259, 3.634, -1.799], [3.777, 3.634, -1.799], [0.0, 5.814, -0.257], [2.518, 5.814, -0.257], [1.259, 7.995, -0.257], [0.0, 1.454, -0.257], [3.777, 7.995, -0.257], [2.518, 1.454, -0.257], [1.259, 3.634, -0.257], [3.777, 3.634, -0.257], [1.259, 6.541, 0.257], [3.777, 6.541, 0.257], [2.518, 8.722, 0.257], [1.259, 2.18, 0.257], [0.0, 0.0, 0.257], [3.777, 2.18, 0.257], [2.518, 4.361, 0.257], [0.0, 4.361, 0.257], [1.259, 6.541, 1.799], [3.777, 6.541, 1.799], [2.518, 8.722, 1.799], [1.259, 2.18, 1.799], [0.0, 0.0, 1.799], [3.777, 2.18, 1.799], [2.518, 4.361, 1.799], [0.0, 4.361, 1.799], [2.518, 7.268, 2.313], [0.0, 7.268, 2.313], [3.777, 0.727, 2.313], [2.518, 2.907, 2.313], [1.259, 0.727, 2.313], [0.0, 2.907, 2.313], [3.777, 5.088, 2.313], [1.259, 5.088, 2.313], [2.52, 7.271, 3.853], [0.004, 7.27, 3.853], [3.781, 0.727, 3.851], [2.519, 2.906, 3.846], [1.26, 0.73, 3.849], [0.006, 2.904, 3.852], [3.778, 5.089, 3.852], [1.264, 5.091, 3.85], [2.521, 5.819, 4.364], [1.262, 3.636, 4.362], [0.002, 1.45, 4.367], [1.262, 8.001, 4.367], [3.778, 3.631, 4.362], [2.521, 1.452, 4.367], [3.778, 7.996, 4.371], [5.039, 5.816, 4.365], [1.261, 3.639, 5.897], [2.519, 5.814, 5.903], [3.781, 3.638, 5.899], [2.521, 1.455, 5.907], [5.038, 1.454, 5.906], [5.04, 5.814, 5.903], [3.78, 7.992, 5.914], [1.262, 7.994, 5.913], [2.52, 4.361, 6.415], [5.039, 4.362, 6.415], [3.78, 2.183, 6.415], [1.26, 2.183, 6.415], [2.523, 0.001, 6.43], [5.036, 8.723, 6.427], [3.78, 6.538, 6.425], [1.261, 6.539, 6.426], [2.525, 4.362, 7.941], [5.039, 4.364, 7.938], [3.78, 2.182, 7.951], [1.265, 2.182, 7.952], [1.264, 6.54, 7.971], [3.782, 6.538, 7.971], [2.522, 8.73, 7.978], [5.04, 0.008, 7.976], [5.041, 2.913, 8.463], [2.522, 2.912, 8.466], [3.783, 5.087, 8.485], [5.041, 7.26, 8.483], [2.523, 7.26, 8.484], [1.263, 0.746, 8.494], [1.263, 5.086, 8.479], [3.781, 0.746, 8.495], [5.046, 3.03, 9.823], [2.512, 3.026, 9.824], [3.774, 4.991, 9.859], [1.265, 4.995, 9.854], [5.039, 7.333, 9.888], [2.521, 7.334, 9.89], [1.264, 0.68, 9.905], [3.779, 0.676, 9.906], [5.037, 1.674, 11.196], [2.519, 1.674, 11.197], [1.26, 6.404, 11.2], [3.778, 6.404, 11.201], [1.258, 3.745, 12.449], [3.776, 3.744, 12.449], [5.032, 8.227, 12.59], [2.514, 8.227, 12.59], [2.515, 5.783, 13.5], [5.033, 5.783, 13.5], [1.254, 1.492, 13.661], [3.771, 1.492, 13.662], [2.512, 3.495, 14.822], [5.029, 3.495, 14.822], [1.253, 7.802, 14.844], [3.771, 7.802, 14.844], [1.252, 5.476, 15.994], [3.77, 5.476, 15.995], [5.029, 1.114, 16.014], [2.511, 1.114, 16.014], [5.027, 7.477, 17.186], [2.51, 7.477, 17.186], [3.769, 3.116, 17.186], [1.251, 3.116, 17.186], [3.769, 0.756, 18.378], [1.251, 0.756, 18.378], [2.51, 5.119, 18.357], [5.028, 5.119, 18.357], [2.509, 2.736, 19.55], [5.026, 2.736, 19.55], [1.25, 7.153, 19.528], [3.768, 7.153, 19.528]]}, "structure_relaxed_in_r2scan": {"lattice_angstrom": [[5.035, 0.0, 0.0], [0.0, 8.722, 0.0], [1.257, 1.174, 36.485]], "species": ["Rh", "Rh", "Rh", "Rh", "Rh", "Rh", "Rh", "Rh", "Rh", "Rh", "Rh", "Rh", "O", "O", "O", "O", "O", "O", "O", "O", "C", "C", "C", "C", "C", "C", "C", "C", "C", "C", "C", "C", "C", "C", "C", "C", "C", "C", "C", "C", "C", "C", "C", "C", "C", "C", "C", "C", "C", "C", "C", "C", "C", "C", "C", "C", "C", "C", "C", "C", "C", "C", "C", "C", "C", "C", "C", "C", "C", "C", "C", "C", "C", "C", "C", "C", "C", "C", "C", "C", "C", "C", "C", "C", "C", "C", "C", "C", "C", "C", "C", "C", "C", "C", "C", "C", "C", "C", "C", "C", "C", "C", "C", "C", "C", "C", "C", "C", "C", "C", "C", "C", "C", "C", "C", "C", "C", "C", "C", "C", "C", "C", "C", "C", "C", "C", "C", "C", "C", "C", "C", "C", "C", "C", "C", "C", "C", "C", "C", "C", "C", "C", "C", "C", "C", "C", "C", "C", "C", "C", "C", "C", "C", "C", "C", "C", "C", "C", "C", "C", "C", "C", "C", "C", "C", "C", "C", "C", "C", "C", "C", "C", "C", "C", "C", "C", "C", "C", "C", "C", "O", "O", "O", "O", "O", "O", "O", "O", "Rh", "Rh", "Rh", "Rh", "Rh", "Rh", "Rh", "Rh", "Rh", "Rh", "Rh", "Rh", "Rh", "Rh", "Rh", "Rh", "Rh", "Rh", "Rh", "Rh", "Rh", "Rh", "Rh", "Rh", "Rh", "Rh", "Rh", "Rh", "Rh", "Rh", "Rh", "Rh"], "cartesian_positions_angstrom": [[2.519, 3.611, -15.728], [0.002, 3.611, -15.728], [1.26, 8.012, -15.628], [3.778, 8.013, -15.627], [1.261, 5.611, -14.668], [3.778, 5.611, -14.668], [2.519, 1.317, -14.547], [0.002, 1.317, -14.548], [3.777, 3.372, -13.291], [2.519, 7.454, -13.285], [0.001, 7.454, -13.286], [1.26, 3.38, -13.285], [0.001, 4.396, -11.962], [2.52, 4.399, -11.962], [3.778, 6.505, -11.946], [1.26, 6.505, -11.946], [2.518, 0.114, -11.907], [0.001, 0.108, -11.905], [3.777, 2.059, -11.879], [1.26, 2.059, -11.879], [2.518, 4.349, -10.572], [-0.001, 4.341, -10.573], [3.773, 6.55, -10.56], [1.26, 6.549, -10.56], [2.518, 8.723, -10.554], [-0.001, 8.714, -10.552], [3.775, 2.172, -10.536], [1.261, 2.171, -10.536], [3.779, 5.084, -10.048], [1.256, 5.083, -10.049], [2.516, 7.273, -10.028], [-0.001, 7.264, -10.028], [2.518, 2.912, -10.01], [0.0, 2.906, -10.01], [3.778, 0.721, -9.996], [1.256, 0.72, -9.996], [3.774, 5.081, -8.496], [1.259, 5.085, -8.496], [0.003, 2.907, -8.475], [2.517, 2.911, -8.475], [2.516, 7.272, -8.482], [-0.001, 7.269, -8.484], [3.779, 0.727, -8.467], [1.26, 0.73, -8.468], [-0.002, 5.812, -7.983], [2.517, 5.815, -7.981], [3.779, 3.633, -7.966], [1.259, 3.637, -7.964], [3.777, 7.992, -7.962], [0.001, 1.455, -7.952], [2.52, 1.457, -7.956], [1.256, 7.996, -7.964], [2.518, 5.811, -6.435], [0.001, 5.808, -6.437], [3.775, 3.642, -6.425], [1.261, 3.641, -6.424], [3.776, 7.988, -6.422], [2.518, 1.46, -6.418], [5.036, 1.458, -6.414], [1.26, 7.987, -6.424], [1.259, 6.534, -5.915], [3.778, 6.534, -5.916], [3.777, 2.188, -5.907], [2.517, 0.0, -5.914], [1.26, 2.188, -5.905], [0.001, -0.004, -5.914], [0.0, 4.36, -5.908], [2.518, 4.364, -5.905], [1.258, 6.543, -4.371], [2.516, -0.002, -4.372], [3.779, 2.18, -4.367], [3.776, 6.54, -4.373], [1.259, 2.182, -4.365], [5.035, -0.0, -4.373], [0.002, 4.366, -4.368], [2.518, 4.363, -4.364], [3.778, 5.089, -3.853], [1.26, 5.09, -3.853], [-0.002, 7.269, -3.855], [3.776, 0.724, -3.855], [2.518, 7.267, -3.854], [1.258, 0.726, -3.855], [0.0, 2.912, -3.854], [2.52, 2.908, -3.854], [3.777, 5.088, -2.313], [1.259, 5.088, -2.313], [0.0, 7.268, -2.313], [3.777, 0.727, -2.313], [2.518, 7.268, -2.313], [1.259, 0.727, -2.313], [0.0, 2.907, -2.313], [2.518, 2.907, -2.313], [0.0, 5.814, -1.799], [2.518, 5.814, -1.799], [1.259, 7.995, -1.799], [0.0, 1.454, -1.799], [3.777, 7.995, -1.799], [2.518, 1.454, -1.799], [1.259, 3.634, -1.799], [3.777, 3.634, -1.799], [0.0, 5.814, -0.257], [2.518, 5.814, -0.257], [1.259, 7.995, -0.257], [0.0, 1.454, -0.257], [3.777, 7.995, -0.257], [2.518, 1.454, -0.257], [1.259, 3.634, -0.257], [3.777, 3.634, -0.257], [1.259, 6.541, 0.257], [3.777, 6.541, 0.257], [2.518, 8.722, 0.257], [1.259, 2.18, 0.257], [0.0, 0.0, 0.257], [3.777, 2.18, 0.257], [2.518, 4.361, 0.257], [0.0, 4.361, 0.257], [1.259, 6.541, 1.799], [3.777, 6.541, 1.799], [2.518, 8.722, 1.799], [1.259, 2.18, 1.799], [0.0, 0.0, 1.799], [3.777, 2.18, 1.799], [2.518, 4.361, 1.799], [0.0, 4.361, 1.799], [2.518, 7.268, 2.313], [0.0, 7.268, 2.313], [3.777, 0.727, 2.313], [2.518, 2.907, 2.313], [1.259, 0.727, 2.313], [0.0, 2.907, 2.313], [3.777, 5.088, 2.313], [1.259, 5.088, 2.313], [2.52, 7.268, 3.857], [0.002, 7.265, 3.858], [3.78, 0.73, 3.854], [2.52, 2.909, 3.853], [1.26, 0.729, 3.854], [0.001, 2.906, 3.85], [3.78, 5.086, 3.853], [1.258, 5.086, 3.854], [2.52, 5.812, 4.364], [1.258, 3.631, 4.369], [0.003, 1.454, 4.371], [1.26, 7.999, 4.373], [3.78, 3.631, 4.368], [2.52, 1.453, 4.364], [3.779, 8.0, 4.372], [5.037, 5.811, 4.37], [1.259, 3.63, 5.905], [2.521, 5.817, 5.903], [3.778, 3.635, 5.903], [2.521, 1.449, 5.903], [5.036, 1.451, 5.909], [5.035, 5.819, 5.908], [3.779, 8.0, 5.918], [1.257, 7.993, 5.918], [2.517, 4.363, 6.413], [5.038, 4.364, 6.419], [3.777, 2.178, 6.415], [1.262, 2.172, 6.415], [2.515, -0.0, 6.435], [5.038, 8.724, 6.439], [3.776, 6.546, 6.428], [1.262, 6.54, 6.427], [2.515, 4.367, 7.942], [5.035, 4.367, 7.95], [3.777, 2.177, 7.951], [1.258, 2.177, 7.951], [1.258, 6.542, 7.972], [3.775, 6.543, 7.974], [2.517, 8.726, 7.988], [5.035, 0.006, 7.992], [5.035, 2.914, 8.48], [2.518, 2.914, 8.478], [3.774, 5.092, 8.5], [5.036, 7.26, 8.502], [2.515, 7.26, 8.5], [1.26, 0.743, 8.514], [1.259, 5.093, 8.498], [3.775, 0.744, 8.515], [5.034, 3.029, 9.822], [2.519, 3.024, 9.821], [3.777, 4.972, 9.853], [1.253, 4.974, 9.85], [5.036, 7.299, 9.887], [2.518, 7.296, 9.885], [1.26, 0.695, 9.902], [3.776, 0.694, 9.903], [5.035, 1.708, 11.229], [2.517, 1.71, 11.231], [1.259, 6.355, 11.225], [3.777, 6.35, 11.232], [1.259, 3.77, 12.486], [3.777, 3.767, 12.491], [5.035, 8.195, 12.609], [2.518, 8.195, 12.609], [2.518, 5.794, 13.568], [5.036, 5.794, 13.569], [1.258, 1.475, 13.666], [3.776, 1.473, 13.67], [2.517, 3.473, 14.845], [5.035, 3.473, 14.845], [1.259, 7.815, 14.875], [3.776, 7.815, 14.876], [1.258, 5.477, 16.019], [3.776, 5.477, 16.017], [5.035, 1.119, 16.04], [2.517, 1.119, 16.04], [5.035, 7.49, 17.212], [2.517, 7.49, 17.213], [3.776, 3.129, 17.212], [1.258, 3.128, 17.212], [3.776, 0.78, 18.406], [1.258, 0.78, 18.408], [2.517, 5.138, 18.384], [5.035, 5.138, 18.385], [2.517, 2.784, 19.58], [5.035, 2.784, 19.581], [1.258, 7.164, 19.549], [3.776, 7.164, 19.55]]}}, {"contact_face": "(311)", "contact_strains_percent": [-2.1, -6.3], "area_angstrom2": 43.9, "formula": "C160O16Rh44", "electron_barrier_eV": 3.85, "hole_barrier_eV": 1.45, "interface_energy_J_per_m2": -0.17, "k_mesh": [6, 4, 1], "largest_force_eV_per_angstrom": 0.205, "relaxation_settled": true, "thickest_mixed_layer_angstrom": 0.0, "contact_atoms": 44, "contact_atoms_over_3.6_angstrom_from_the_semiconductors": 36, "structure_from_the_learned_potential": {"lattice_angstrom": [[5.035, 0.0, 0.0], [0.0, 8.722, 0.0], [-2.527, 0.318, 36.42]], "species": ["Rh", "Rh", "Rh", "Rh", "Rh", "Rh", "Rh", "Rh", "Rh", "Rh", "Rh", "Rh", "O", "O", "O", "O", "O", "O", "O", "O", "C", "C", "C", "C", "C", "C", "C", "C", "C", "C", "C", "C", "C", "C", "C", "C", "C", "C", "C", "C", "C", "C", "C", "C", "C", "C", "C", "C", "C", "C", "C", "C", "C", "C", "C", "C", "C", "C", "C", "C", "C", "C", "C", "C", "C", "C", "C", "C", "C", "C", "C", "C", "C", "C", "C", "C", "C", "C", "C", "C", "C", "C", "C", "C", "C", "C", "C", "C", "C", "C", "C", "C", "C", "C", "C", "C", "C", "C", "C", "C", "C", "C", "C", "C", "C", "C", "C", "C", "C", "C", "C", "C", "C", "C", "C", "C", "C", "C", "C", "C", "C", "C", "C", "C", "C", "C", "C", "C", "C", "C", "C", "C", "C", "C", "C", "C", "C", "C", "C", "C", "C", "C", "C", "C", "C", "C", "C", "C", "C", "C", "C", "C", "C", "C", "C", "C", "C", "C", "C", "C", "C", "C", "C", "C", "C", "C", "C", "C", "C", "C", "C", "C", "C", "C", "C", "C", "C", "C", "C", "C", "O", "O", "O", "O", "O", "O", "O", "O", "Rh", "Rh", "Rh", "Rh", "Rh", "Rh", "Rh", "Rh", "Rh", "Rh", "Rh", "Rh", "Rh", "Rh", "Rh", "Rh", "Rh", "Rh", "Rh", "Rh", "Rh", "Rh", "Rh", "Rh", "Rh", "Rh", "Rh", "Rh", "Rh", "Rh", "Rh", "Rh"], "cartesian_positions_angstrom": [[1.255, 2.946, -15.707], [3.773, 2.947, -15.706], [5.031, 7.233, -15.547], [2.514, 7.233, -15.547], [2.515, 0.956, -14.65], [5.032, 0.956, -14.65], [1.254, 5.199, -14.487], [3.772, 5.2, -14.486], [2.511, 3.123, -13.255], [5.028, 3.123, -13.254], [3.774, 7.86, -13.25], [1.256, 7.86, -13.25], [3.769, 2.122, -11.958], [1.256, 2.127, -11.952], [2.515, 0.055, -11.93], [5.032, 0.059, -11.933], [1.259, 6.43, -11.921], [3.782, 6.435, -11.916], [5.03, 4.481, -11.879], [2.518, 4.472, -11.876], [3.776, 2.193, -10.552], [1.257, 2.195, -10.546], [1.259, 6.533, -10.55], [3.779, 6.534, -10.545], [2.518, 8.701, -10.531], [5.036, 8.702, -10.535], [5.035, 4.368, -10.518], [2.516, 4.365, -10.515], [1.259, 0.725, -10.029], [2.518, 2.911, -10.028], [5.03, 2.913, -10.027], [3.777, 0.725, -10.032], [5.037, 7.261, -10.018], [2.518, 7.258, -10.02], [3.774, 5.09, -9.984], [1.258, 5.092, -9.981], [1.262, 0.728, -8.481], [2.517, 2.909, -8.482], [3.773, 0.731, -8.486], [2.515, 7.267, -8.48], [0.002, 2.908, -8.479], [5.033, 7.266, -8.478], [3.776, 5.094, -8.463], [1.26, 5.09, -8.458], [2.518, 1.459, -7.967], [1.257, 7.995, -7.965], [-0.001, 1.453, -7.968], [1.261, 3.632, -7.951], [3.776, 3.636, -7.964], [3.774, 7.999, -7.967], [2.518, 5.819, -7.949], [5.035, 5.817, -7.949], [2.52, 1.454, -6.422], [1.258, 7.997, -6.423], [0.001, 1.453, -6.423], [1.257, 3.631, -6.41], [3.774, 3.63, -6.421], [3.778, 7.999, -6.423], [2.516, 5.82, -6.412], [5.033, 5.816, -6.413], [0.002, 0.001, -5.908], [2.517, 4.362, -5.905], [3.779, 2.179, -5.907], [1.259, 2.176, -5.904], [1.255, 6.546, -5.901], [5.031, 4.36, -5.902], [2.516, -0.001, -5.908], [3.776, 6.547, -5.901], [-0.005, -0.0, -4.369], [1.257, 6.542, -4.365], [2.517, 4.361, -4.366], [1.256, 2.176, -4.365], [3.777, 2.179, -4.368], [5.035, 4.361, -4.363], [3.776, 6.548, -4.364], [2.518, 0.0, -4.368], [3.776, 5.092, -3.856], [1.259, 5.089, -3.853], [0.0, 7.27, -3.851], [3.774, 0.727, -3.853], [2.514, 7.27, -3.853], [1.257, 0.722, -3.856], [-0.0, 2.906, -3.854], [2.516, 2.906, -3.856], [3.777, 5.088, -2.313], [1.259, 5.088, -2.313], [0.0, 7.268, -2.313], [3.777, 0.727, -2.313], [2.518, 7.268, -2.313], [1.259, 0.727, -2.313], [0.0, 2.907, -2.313], [2.518, 2.907, -2.313], [0.0, 5.814, -1.799], [2.518, 5.814, -1.799], [1.259, 7.995, -1.799], [0.0, 1.454, -1.799], [3.777, 7.995, -1.799], [2.518, 1.454, -1.799], [1.259, 3.634, -1.799], [3.777, 3.634, -1.799], [0.0, 5.814, -0.257], [2.518, 5.814, -0.257], [1.259, 7.995, -0.257], [0.0, 1.454, -0.257], [3.777, 7.995, -0.257], [2.518, 1.454, -0.257], [1.259, 3.634, -0.257], [3.777, 3.634, -0.257], [1.259, 6.541, 0.257], [3.777, 6.541, 0.257], [2.518, 8.722, 0.257], [1.259, 2.18, 0.257], [0.0, 0.0, 0.257], [3.777, 2.18, 0.257], [2.518, 4.361, 0.257], [0.0, 4.361, 0.257], [1.259, 6.541, 1.799], [3.777, 6.541, 1.799], [2.518, 8.722, 1.799], [1.259, 2.18, 1.799], [0.0, 0.0, 1.799], [3.777, 2.18, 1.799], [2.518, 4.361, 1.799], [0.0, 4.361, 1.799], [2.518, 7.268, 2.313], [0.0, 7.268, 2.313], [3.777, 0.727, 2.313], [2.518, 2.907, 2.313], [1.259, 0.727, 2.313], [0.0, 2.907, 2.313], [3.777, 5.088, 2.313], [1.259, 5.088, 2.313], [2.518, 7.265, 3.852], [-0.0, 7.264, 3.851], [3.777, 0.724, 3.855], [2.514, 2.909, 3.856], [1.258, 0.727, 3.853], [-0.001, 2.912, 3.858], [3.777, 5.084, 3.854], [1.255, 5.086, 3.854], [1.257, 7.992, 4.361], [3.778, 7.99, 4.364], [-0.001, 1.456, 4.367], [2.516, 5.808, 4.368], [1.259, 3.637, 4.374], [3.772, 3.634, 4.374], [2.518, 1.456, 4.364], [-0.002, 5.812, 4.368], [1.263, 7.997, 5.892], [3.78, 7.995, 5.895], [5.032, 1.456, 5.906], [2.516, 5.816, 5.91], [1.252, 3.632, 5.915], [2.517, 1.454, 5.903], [3.769, 3.628, 5.914], [5.036, 5.814, 5.908], [0.004, 8.718, 6.408], [2.521, 8.718, 6.408], [3.778, 6.544, 6.418], [3.774, 2.178, 6.43], [1.257, 2.178, 6.426], [2.512, 4.36, 6.429], [1.257, 6.548, 6.418], [-0.008, 4.359, 6.429], [5.035, 8.724, 7.934], [2.517, 8.717, 7.932], [3.773, 6.542, 7.959], [1.258, 6.545, 7.961], [2.513, 4.363, 7.979], [3.779, 2.178, 7.98], [5.033, 4.368, 7.98], [1.259, 2.181, 7.977], [3.774, 0.723, 8.468], [1.261, 0.726, 8.467], [3.772, 5.104, 8.482], [1.258, 5.106, 8.483], [2.517, 7.271, 8.491], [-0.004, 7.273, 8.484], [0.001, 2.9, 8.506], [2.52, 2.896, 8.505], [3.772, 0.617, 9.831], [1.257, 0.618, 9.83], [2.519, 7.376, 9.861], [-0.003, 7.375, 9.854], [3.779, 5.034, 9.884], [1.256, 5.035, 9.885], [-0.002, 2.98, 9.916], [2.52, 2.975, 9.914], [2.518, 5.953, 11.194], [-0.0, 5.954, 11.194], [1.256, 1.972, 11.205], [3.773, 1.97, 11.206], [2.514, 8.618, 12.442], [5.032, 8.618, 12.442], [3.774, 4.138, 12.599], [1.256, 4.139, 12.599], [3.772, 6.582, 13.499], [1.254, 6.582, 13.499], [2.511, 2.15, 13.659], [5.029, 2.15, 13.659], [5.028, 4.562, 14.857], [2.511, 4.562, 14.857], [1.25, 0.147, 14.81], [3.768, 0.146, 14.81], [1.25, 2.529, 16.01], [3.768, 2.529, 16.01], [2.509, 6.888, 15.998], [5.026, 6.888, 15.998], [2.507, 0.519, 17.167], [5.025, 0.519, 17.167], [3.767, 4.895, 17.204], [1.249, 4.895, 17.204], [3.766, 7.247, 18.371], [1.248, 7.247, 18.371], [5.025, 2.886, 18.362], [2.507, 2.886, 18.362], [5.024, 5.268, 19.562], [2.506, 5.268, 19.562], [1.248, 0.852, 19.514], [3.765, 0.852, 19.514]]}, "structure_relaxed_in_r2scan": {"lattice_angstrom": [[5.035, 0.0, 0.0], [0.0, 8.722, 0.0], [-2.519, 0.29, 36.484]], "species": ["Rh", "Rh", "Rh", "Rh", "Rh", "Rh", "Rh", "Rh", "Rh", "Rh", "Rh", "Rh", "O", "O", "O", "O", "O", "O", "O", "O", "C", "C", "C", "C", "C", "C", "C", "C", "C", "C", "C", "C", "C", "C", "C", "C", "C", "C", "C", "C", "C", "C", "C", "C", "C", "C", "C", "C", "C", "C", "C", "C", "C", "C", "C", "C", "C", "C", "C", "C", "C", "C", "C", "C", "C", "C", "C", "C", "C", "C", "C", "C", "C", "C", "C", "C", "C", "C", "C", "C", "C", "C", "C", "C", "C", "C", "C", "C", "C", "C", "C", "C", "C", "C", "C", "C", "C", "C", "C", "C", "C", "C", "C", "C", "C", "C", "C", "C", "C", "C", "C", "C", "C", "C", "C", "C", "C", "C", "C", "C", "C", "C", "C", "C", "C", "C", "C", "C", "C", "C", "C", "C", "C", "C", "C", "C", "C", "C", "C", "C", "C", "C", "C", "C", "C", "C", "C", "C", "C", "C", "C", "C", "C", "C", "C", "C", "C", "C", "C", "C", "C", "C", "C", "C", "C", "C", "C", "C", "C", "C", "C", "C", "C", "C", "C", "C", "C", "C", "C", "C", "O", "O", "O", "O", "O", "O", "O", "O", "Rh", "Rh", "Rh", "Rh", "Rh", "Rh", "Rh", "Rh", "Rh", "Rh", "Rh", "Rh", "Rh", "Rh", "Rh", "Rh", "Rh", "Rh", "Rh", "Rh", "Rh", "Rh", "Rh", "Rh", "Rh", "Rh", "Rh", "Rh", "Rh", "Rh", "Rh", "Rh"], "cartesian_positions_angstrom": [[1.26, 2.923, -15.718], [3.777, 2.923, -15.718], [5.036, 7.245, -15.642], [2.518, 7.246, -15.64], [2.518, 0.918, -14.663], [5.036, 0.918, -14.664], [1.26, 5.226, -14.544], [3.777, 5.226, -14.545], [2.519, 3.158, -13.295], [5.036, 3.156, -13.293], [3.778, 7.792, -13.29], [1.259, 7.797, -13.285], [3.778, 2.144, -11.963], [1.26, 2.144, -11.964], [2.52, 0.029, -11.938], [5.036, 0.031, -11.939], [1.262, 6.418, -11.902], [3.776, 6.415, -11.903], [5.037, 4.467, -11.879], [2.518, 4.468, -11.879], [3.779, 2.185, -10.574], [1.259, 2.186, -10.575], [1.258, 6.536, -10.552], [3.776, 6.537, -10.553], [2.518, 8.702, -10.555], [5.036, 8.704, -10.556], [5.037, 4.361, -10.533], [2.517, 4.361, -10.532], [1.26, 0.723, -10.042], [2.519, 2.907, -10.035], [5.037, 2.907, -10.032], [3.776, 0.722, -10.043], [5.035, 7.264, -10.015], [2.518, 7.263, -10.013], [3.777, 5.09, -9.993], [1.259, 5.091, -9.99], [1.258, 0.727, -8.491], [2.518, 2.91, -8.49], [3.773, 0.726, -8.493], [2.514, 7.265, -8.476], [0.001, 2.907, -8.488], [5.032, 7.267, -8.479], [3.777, 5.093, -8.468], [1.259, 5.09, -8.466], [2.516, 1.457, -7.978], [1.255, 7.996, -7.965], [-0.003, 1.453, -7.977], [1.259, 3.633, -7.963], [3.778, 3.635, -7.966], [3.773, 7.996, -7.966], [2.517, 5.815, -7.951], [5.037, 5.817, -7.953], [2.516, 1.454, -6.432], [1.257, 7.998, -6.423], [-0.0, 1.456, -6.432], [1.258, 3.632, -6.422], [3.775, 3.629, -6.425], [3.778, 7.999, -6.424], [2.519, 5.817, -6.415], [5.034, 5.812, -6.417], [-0.0, 0.006, -5.912], [2.518, 4.36, -5.91], [3.775, 2.176, -5.912], [1.258, 2.178, -5.912], [1.257, 6.543, -5.908], [5.033, 4.357, -5.907], [2.518, 0.002, -5.915], [3.778, 6.545, -5.908], [-0.001, 0.0, -4.37], [1.261, 6.541, -4.368], [2.523, 4.36, -4.369], [1.258, 2.179, -4.368], [3.774, 2.18, -4.37], [5.04, 4.358, -4.366], [3.78, 6.542, -4.368], [2.516, -0.001, -4.373], [3.781, 5.087, -3.854], [1.264, 5.086, -3.854], [0.003, 7.269, -3.853], [3.774, 0.726, -3.856], [2.521, 7.268, -3.853], [1.258, 0.725, -3.855], [-0.002, 2.904, -3.854], [2.516, 2.908, -3.854], [3.777, 5.088, -2.313], [1.259, 5.088, -2.313], [0.0, 7.268, -2.313], [3.777, 0.727, -2.313], [2.518, 7.268, -2.313], [1.259, 0.727, -2.313], [0.0, 2.907, -2.313], [2.518, 2.907, -2.313], [0.0, 5.814, -1.799], [2.518, 5.814, -1.799], [1.259, 7.995, -1.799], [0.0, 1.454, -1.799], [3.777, 7.995, -1.799], [2.518, 1.454, -1.799], [1.259, 3.634, -1.799], [3.777, 3.634, -1.799], [0.0, 5.814, -0.257], [2.518, 5.814, -0.257], [1.259, 7.995, -0.257], [0.0, 1.454, -0.257], [3.777, 7.995, -0.257], [2.518, 1.454, -0.257], [1.259, 3.634, -0.257], [3.777, 3.634, -0.257], [1.259, 6.541, 0.257], [3.777, 6.541, 0.257], [2.518, 8.722, 0.257], [1.259, 2.18, 0.257], [0.0, 0.0, 0.257], [3.777, 2.18, 0.257], [2.518, 4.361, 0.257], [0.0, 4.361, 0.257], [1.259, 6.541, 1.799], [3.777, 6.541, 1.799], [2.518, 8.722, 1.799], [1.259, 2.18, 1.799], [0.0, 0.0, 1.799], [3.777, 2.18, 1.799], [2.518, 4.361, 1.799], [0.0, 4.361, 1.799], [2.518, 7.268, 2.313], [0.0, 7.268, 2.313], [3.777, 0.727, 2.313], [2.518, 2.907, 2.313], [1.259, 0.727, 2.313], [0.0, 2.907, 2.313], [3.777, 5.088, 2.313], [1.259, 5.088, 2.313], [2.521, 7.264, 3.851], [0.002, 7.263, 3.851], [3.78, 0.726, 3.854], [2.516, 2.906, 3.857], [1.261, 0.725, 3.854], [-0.0, 2.906, 3.857], [3.78, 5.086, 3.854], [1.262, 5.086, 3.854], [1.261, 7.99, 4.362], [3.78, 7.992, 4.362], [0.003, 1.453, 4.372], [2.522, 5.81, 4.365], [1.258, 3.635, 4.371], [3.776, 3.634, 4.37], [2.52, 1.452, 4.37], [0.004, 5.81, 4.366], [1.261, 7.99, 5.898], [3.781, 7.989, 5.899], [5.036, 1.455, 5.915], [2.519, 5.81, 5.906], [1.26, 3.637, 5.918], [2.52, 1.455, 5.912], [3.777, 3.638, 5.917], [5.038, 5.811, 5.908], [0.003, 8.717, 6.414], [2.521, 8.716, 6.411], [3.778, 6.537, 6.421], [3.778, 2.186, 6.432], [1.261, 2.185, 6.43], [2.519, 4.362, 6.438], [1.261, 6.539, 6.421], [0.001, 4.361, 6.438], [5.035, 8.724, 7.938], [2.517, 8.72, 7.936], [3.777, 6.545, 7.958], [1.256, 6.547, 7.958], [2.517, 4.361, 7.989], [3.778, 2.178, 7.977], [5.035, 4.363, 7.989], [1.258, 2.182, 7.975], [3.775, 0.727, 8.482], [1.26, 0.731, 8.48], [3.775, 5.106, 8.501], [1.259, 5.108, 8.5], [2.518, 7.272, 8.497], [-0.002, 7.276, 8.499], [-0.0, 2.899, 8.52], [2.518, 2.897, 8.519], [3.775, 0.616, 9.828], [1.258, 0.619, 9.826], [2.519, 7.394, 9.847], [-0.002, 7.397, 9.85], [3.777, 5.054, 9.884], [1.257, 5.054, 9.883], [-0.001, 2.944, 9.909], [2.517, 2.942, 9.908], [2.517, 6.008, 11.224], [-0.001, 6.022, 11.239], [1.258, 1.931, 11.239], [3.776, 1.93, 11.24], [2.517, 8.583, 12.488], [5.035, 8.584, 12.489], [3.776, 4.17, 12.608], [1.258, 4.17, 12.608], [3.776, 6.564, 13.586], [1.258, 6.564, 13.585], [2.517, 2.166, 13.663], [5.035, 2.165, 13.663], [5.035, 4.545, 14.884], [2.517, 4.544, 14.885], [1.258, 0.165, 14.839], [3.776, 0.165, 14.839], [1.258, 2.519, 16.034], [3.776, 2.519, 16.034], [2.517, 6.88, 16.029], [5.035, 6.881, 16.032], [2.517, 0.506, 17.2], [5.035, 0.506, 17.2], [3.776, 4.872, 17.229], [1.258, 4.872, 17.229], [3.776, 7.219, 18.399], [1.258, 7.219, 18.398], [5.035, 2.859, 18.395], [2.517, 2.859, 18.395], [5.035, 5.213, 19.59], [2.517, 5.213, 19.59], [1.258, 0.834, 19.544], [3.776, 0.834, 19.544]]}}], "run_times": ["structure search with the learned potential PET-MAD, 5 runs (102 to 220 atoms): 712 to 1,913 s each on 16 vCPUs (AMD EPYC).", "r²SCAN relaxation in our DFT code, 2 runs (220 atoms): 683 to 949 s each on 16 vCPUs (AMD EPYC, Intel Xeon).", "r²SCAN single point in our DFT code, 2 runs (220 atoms): 1,462 to 2,128 s each on 16 vCPUs (AMD EPYC)."]}